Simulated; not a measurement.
{"formula": "CuScSe2", "space_group": "P3m1", "property": "band gap", "method": {"name": "HSE06, without phonons or spin–orbit coupling, but for the values that name the coupling", "program": "dft", "known_error": "In our tests on 80 compounds of Cu or Ag, HSE06 missed the measured gap by 0.35 eV on average, and was usually too narrow."}, "values": {"band_gap_eV": 1.56, "gap_type": "indirect", "valence_top_at": "Γ", "conduction_bottom_at": "L", "least_direct_gap_eV": 2.25, "least_direct_gap_at": "Γ", "band_gap_with_spin_orbit_eV": 1.5}, "structure": {"cell": {"a": 3.916, "c": 6.296}, "sites": [["Cu", "1a", 0, 0, 0], ["Sc", "1b", "1/3", "2/3", 0.3947], ["Se", "1a", 0, 0, 0.6207], ["Se", "1c", "2/3", "1/3", 0.1353]], "relaxed_in": "r²SCAN", "starting_structure": "a calculated one from the Materials Project"}, "ground_state": {"method": "r²SCAN", "program": "dft", "energy_above_hull_meV_per_atom": 12, "band_gap_eV": 0.86, "magnetic_order": "none"}, "notes_on_the_results": {"notes": ["The gap with spin–orbit coupling is HSE06's, less the 0.06 eV that the coupling takes from the gap in r²SCAN on this structure.", "The remaining notes are on the crystal's structure and ground state.", "The crystal lies 12 meV per atom above another structure of this formula, one from the Materials Project in space group C2/m."]}, "run_times": {"this_property": ["HSE06 single point with band energies (4 atoms, 240 k-points, bands at 3 k-points): 24 s on 16 vCPUs (AMD EPYC).", "r²SCAN+SOC single point with band energies (4 atoms, 240 k-points, with a search for the band edges over many further k-points): 10 s on 16 vCPUs (AMD EPYC).", "Together these used 9.1 vCPU-minutes.", "Of these, the runs added for a study of the band edges with spin–orbit coupling (methods run: r²SCAN+SOC) used 2.7 vCPU-minutes.", "A calculation may also rest on runs that weren't added for it."]}}